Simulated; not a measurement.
{"formula": "PbSe", "space_group": "Fm-3m", "property": "point defect", "of": {"defect": "Er on Pb's site"}, "method": {"name": "HSE06 supercell at one k-point, with the atoms relaxed from where r²SCAN+rVV10 left them after a search in PBEsol, and corrected for its size, with r²SCAN+rVV10's changes of energy in a larger supercell of 128 atoms, with the 4f electrons of Er held in the core, as many as Er³⁺ has", "program": "VASP 6.6.1, with our DFT code for the band gap and the permittivities, and pydefect 0.10.1 for the correction", "known_error": "This sort of defect wasn't checked systematically, but donors' levels deeper than 0.1 eV were 0.3 eV from measured ones on average, and anion vacancies' 0.5 eV; any level at which the 4f shell of Er gains or loses an electron is missing, and so is any charge that needs one; those tests had no larger supercell and no relaxation in the hybrid."}, "notes": ["Charges from +1 to −1 were calculated, in a supercell of 54 atoms whose images lie 13.0 Å apart. There, at one mean-value k-point, away from Γ, VASP relaxed seven defect structures with PBEsol, and then, with r²SCAN+rVV10, the best at each charge that the defect held. A relaxation stops, often at its first step in the second functional, once it is predicted to gain under 4 meV more in the first or 8 meV in the second, and that gain is counted. One that runs out of steps may have up to 50 meV left. The size correction (after Kumagai and Oba) uses a static permittivity of over 200.", "The 4f electrons of Er are held in the core, so any band edge, level or trapping that they would bring is left out.", "A DX centre isn't ruled out, since the search has missed that deep state of charge −1 in other such donors. Places off the site weren't searched at a charge of +1, and so small an ion may lie lower at one. Only the nearest neighbours are listed, so longer bonds may be left out.", "A shallow level's depth isn't the hybrid's own, since the model takes its mass and permittivity from the study in r²SCAN.", "The remaining notes are on the crystal's structure and ground state.", "Without spin–orbit coupling, the gap in r²SCAN+rVV10 of a compound of Pb, Bi or Po can be far wider than the real one, as it is in PbTe and Bi₂Te₃.", "With spin–orbit coupling a gap in r²SCAN+rVV10 is usually too narrow, so it needn't be nearer the real one than the gap without."], "caution": "Some of these results are doubtful; see the notes after them.", "structure": {"cell": {"a": 6.14}, "sites": [["Pb", "4a", 0, 0, 0], ["Se", "4b", 0.5, 0.5, 0.5]], "relaxed_in": "r²SCAN+rVV10", "starting_structure": "a measured one from the Crystallography Open Database"}, "values": {"host_band_gap_eV": 0.72, "stable_charges": [1, 0], "further_charges_may_be_stable": true, "transition_levels": [{"charges": "+1/0", "above_valence_band_eV": 0.72, "below_conduction_band_eV": 0.0, "kind": "shallow donor"}]}, "ground_state": {"method": "r²SCAN+rVV10", "program": "our DFT code", "energy_above_hull_meV_per_atom": 0, "magnetic_order": "none"}, "notes_on_the_results": {"notes": ["VASP then relaxed the perfect cell and two of the defect's structures in HSE06, on the same lattice but without dispersion forces. The perfect cell's atoms hardly moved. The valence-band top is the perfect cell's highest level, moved by r²SCAN's step from its k-point to the true top, and the gap of 0.7 eV is HSE06's by our DFT code. Spin–orbit coupling is left out, and may narrow that gap by up to about 1 eV.", "With r²SCAN+rVV10, VASP also relaxed the states that are stable or nearly so in a larger supercell, of 128 atoms whose images lie 17.4 Å apart, and corrected them likewise. That changed their energies by +0.15 eV at +1. HSE06 wasn't run in that cell, and its energies at those charges are given the same changes.", "As the Fermi level rises through the gap, the defect's charge goes from +1 to 0. (+1/0) is shallow: no deeper state of its electron was found, and a hydrogen-like model with a calculated band mass of 0.17 free-electron masses binds it by under 0.01 eV. No negative state was found to be stable in the gap.", "Counting from the valence-band top, the study from r²SCAN+rVV10's energies, in the same gap, has (+1/0) shallow, under 0.01 eV from the conduction-band bottom by a hydrogen-like model.", "At a charge of +1, it has 6 Se at 2.85 to 2.89 Å, where Pb had 6 Se at 3.07 Å.", "In HSE06 some of the charge is in a band at a charge of 0, so that state is left out.", "The defect's own relaxation in HSE06 gained 0.00 eV at +1.", "These further numbers aren't settled. A state at a charge of 0 isn't counted, since some of the charge is in a band. If it is counted, then by HSE06's own states, at +1 and 0, (+1/0) lies 0.19 eV inside the conduction band. The energy of so spread an electron depends on the cell. At its one k-point, the perfect crystal's lowest empty level lies 0.42 eV above the conduction-band bottom, and the electron gains up to 0.08 eV by exchange with itself.", "The remaining notes are on the crystal's structure and ground state.", "An estimate puts this formula's other structure higher. It rests on a stored DFT result in our DFT code's r²SCAN+rVV10."]}, "run_times": {"this_property": ["Our DFT code, r²SCAN single point, 2 runs (2 atoms): 3 s (6×6×6 k-mesh) and 5 s (9×9×9 k-mesh) on 4 vCPUs.", "Our DFT code, r²SCAN single point with band energies, 3 runs (2 atoms, 7×7×7 k-mesh): from 3 s (bands at 3 k-points) to 5 s (bands at 4 k-points) on 4 vCPUs, summing to 13 s.", "Our DFT code, HSE06 single point (2 atoms, 6×6×6 k-mesh): 5 s on 16 vCPUs (AMD EPYC).", "Our DFT code, r²SCAN DFPT Γ-point phonons, permittivity and Born charges with their ground state (2 atoms, 9×9×9 k-mesh, 9×9×9 k-mesh for the density and further k-points of its own for the field's response): 30 s on 4 vCPUs (Intel Xeon).", "Our DFT code, r²SCAN DFPT Γ-point phonons with their ground state (2 atoms, 14×14×14 k-mesh): 6 s on 16 vCPUs (AMD EPYC).", "pydefect, finite-size charge corrections, 8 runs: 1 to 2 s each on 4 vCPUs (AMD EPYC), summing to 15 s.", "Its runs, timed or not, include those on the perfect crystal, and the semilocal search for the defect's structures."]}}